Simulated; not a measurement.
{"formula": "W5B21", "space_group": "P6_3/m", "property": "the bulk modulus, at the volume where the RPA's energy is least", "method": {"name": "the RPA on the bulk modulus, starting from the crystal as relaxed in r²SCAN", "program": "VASP 6.6.1; our DFT code", "by_quantity": ["bulk modulus: RPA"], "in_general": "Exact exchange plus correlation in the random-phase approximation (RPA), on r²SCAN's orbitals (usually PBEsol's with Na), at five volumes, without vibrations. The ground state's method gives the curve's shape. Against measurements listed by Goldzak et al. (2022) and Levämäki et al. (2014), it missed on average by 2% for seven simple insulators, 4% for ten nonmagnetic transition metals and 7% for five soft metals. r²SCAN missed by 3, 8 and 6%. VASP gives the exchange and correlation energies, or our DFT code for a soft metal, and the other repeats them only in a separate check. Our own scripts choose the cells, combine and extrapolate the runs, and fit the curve.", "caveats": ["VASP freezes the 4f shell of W, which can tilt the RPA's energy with the volume. In our tests at two volumes 15% apart, VASP favoured the smaller more than a second program, our DFT code, did, by 25 meV per atom in HfO₂, 11 in KTaO₃ and 15 in WO₃.", "The error allows for that.", "The error is judged from the energies' scatter and their changes with the settings, and from the error of the volume, on which a modulus depends steeply. It leaves out the RPA's own error.", "The compound usually called WB₄ is really about WB₄.₂, with triangles of B in place of a third of the W on one site, at random. This is an ordered model of it. Stoichiometric WB₄, made under high pressure, is calculated apart."]}, "notes": ["VASP calculated the energy by the RPA, with exact exchange, on r²SCAN's orbitals, at 6.96, 7.69, 8.50, 9.39 and 10.38 Å³ per atom. The cell's shape changes as it does under a slight pressure in r²SCAN. At each volume, r²SCAN relaxed the atoms.", "VASP freezes the 4f shell of W, which can tilt the RPA's energy with the volume. In our tests at two volumes 15% apart, VASP favoured the smaller more than a second program, our DFT code, did, by 25 meV per atom in HfO₂, 11 in KTaO₃ and 15 in WO₃. The error allows for that.", "The error is judged from the energies' scatter and their changes with the settings, and from the error of the volume, on which a modulus depends steeply. It leaves out the RPA's own error. The calculations went as far as 16 k-points, with reduced cutoffs on the finest mesh."], "values": {"bulk_modulus_by_the_RPA_in_GPa": 289}, "structure": {"cell": {"a": 8.969, "c": 6.346}, "sites": [["W", "2a", 0, 0, 0.25], ["W", "2c", "1/3", "2/3", 0.25], ["W", "6h", -0.0017, 0.3354, 0.25], ["B", "6h", 0.5478, 0.3364, 0.25], ["B", "12i", 0.1106, 0.2225, 0.0019], ["B", "12i", 0.1109, 0.5539, -0.0051], ["B", "12i", 0.2197, 0.4438, -0.0039]], "relaxed_in": "r²SCAN", "starting_structure": "a guess, made by ordering the partly filled sites of the structure that Lech et al. measured in 2015"}, "notes_on_the_results": {"notes": ["Bulk modulus by the RPA: 289 ± 19 GPa, at zero pressure and without vibrations. That is at 8.50 Å³ per atom, where its energy is least.", "From the same cells r²SCAN gives 293 GPa, at its own 8.50 Å³ per atom. The two methods' own moduli differ by no more than the error, so this doesn't settle which is the larger.", "At those volumes the RPA's energy lies 348, 79, 0, 75 and 268 meV per atom above the lowest of them, and r²SCAN's figures are 352, 83, 0, 73 and 273.", "r²SCAN's curve is scaled and tilted to fit the RPA's energies, which scatter about it by 2.8 meV per atom. The symmetry is kept, so nothing here tests whether the crystal is stable."], "on_the_method": {"uncertainty_of_the_calculation": {"bulk modulus": "18 GPa"}}}, "run_times": {"this_calculation": ["Our DFT code, r²SCAN relaxation in a fixed cell, 7 runs (52 atoms, 288 k-points): from 59 s (4 steps) to 1.9 min (6 steps) on 16 vCPUs, summing to 9.1 min."]}}